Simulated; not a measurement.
{"title": "SiH₄(g) → SiH₃* + H*, at the two atoms of one dimer (bare Ge and bare Ge) on Ge(001)-2×1", "sort": "dissociative adsorption", "process": "epitaxy on Ge from the vapour, or its doping, pretreatment or contamination", "equation": "SiH₄(g) → SiH₃* + H*", "surface": "Ge(001)-2×1: rows of dimers, eight to a cell. It is clean. The site is the two atoms of one dimer (Ge and Ge), which are bare. In the equation, * marks a group on the surface.", "molecules": ["silane"], "series": [{"series": "dissociative adsorption, as the crystal changes (reaction: SiH₄(g) → SiH₃* + H*; face: (001)-2×1; cover of the other sites: none; site: the two atoms of one dimer)", "what_changes": "the crystal", "here": "Ge, at the two atoms of one dimer (bare Ge and bare Ge)"}, {"series": "dissociative adsorption, as the reaction changes (crystal: Ge; face: (001)-2×1; cover of the other sites: none; at the two atoms of one dimer (bare Ge and bare Ge))", "what_changes": "the reaction", "here": "SiH₄(g) → SiH₃* + H*"}, {"series": "dissociative adsorption, as the crystal changes (reaction: SiH₄(g) → SiH₃* + H*; face: (001)-2×1; cover of the other sites: none; strain: that of growth on Ge; at the two atoms of one dimer (bare Ge and bare Ge))", "what_changes": "the crystal", "here": "Ge"}, {"series": "dissociative adsorption, as the face changes (reaction: SiH₄(g) → SiH₃* + H*; crystal: Ge; cover of the other sites: none)", "what_changes": "the face", "here": "(001)-2×1, at the two atoms of one dimer (bare Ge and bare Ge)"}, {"series": "dissociative adsorption, as the cover of the other sites changes (reaction: SiH₄(g) → SiH₃* + H*; crystal: Ge; face: (001)-2×1; at the two atoms of one dimer (bare Ge and bare Ge))", "what_changes": "the cover of the other sites", "here": "none"}, {"series": "dissociative adsorption, as the site changes (reaction: SiH₄(g) → SiH₃* + H*; crystal: Ge; face: (001)-2×1; cover of the other sites: none)", "what_changes": "the site", "here": "at the two atoms of one dimer (bare Ge and bare Ge)"}, {"series": "dissociative adsorption, as the site's atoms change (reaction: SiH₄(g) → SiH₃* + H*; crystal: Ge; face: (001)-2×1; cover of the other sites: none; site: the two atoms of one dimer)", "what_changes": "the site's atoms", "here": "at the two atoms of one dimer (bare Ge and bare Ge)"}, {"series": "dissociative adsorption, as the strain changes (reaction: SiH₄(g) → SiH₃* + H*; crystal: Ge; face: (001)-2×1; cover of the other sites: none; at the two atoms of one dimer (bare Ge and bare Ge))", "what_changes": "the strain", "here": "none"}, {"series": "dissociative adsorption, as the top layers change (reaction: SiH₄(g) → SiH₃* + H*; crystal: Ge; face: (001)-2×1; cover of the other sites: none; site: the two atoms of one dimer)", "what_changes": "the top layers", "here": "the crystal's own, at the two atoms of one dimer (bare Ge and bare Ge)"}], "method": {"slab": "The slab has 7 atomic layers, and was built at the bulk's r²SCAN+rVV10 lattice constants. Its lowest two layers are held, as is the underside's ending of H. The top's reconstruction and cover were chosen, and weren't tested against others. For this record DFT relaxed all but the 64 held atoms of the slab's 144 (Ge₁₁₂H₃₂), in a periodic cell of 16.00 by 16.00 Å at 90° (2.56 nm²) that is 25 Å high.", "dft": "Plane-wave PAW DFT in our DFT code, with a cutoff of 510 eV (around which the plane waves fade out), the single k-point (0.25, 0.25), Gaussian smearing of 0.02 eV and a dipole correction. Each gas is one molecule in a box, at the same cutoff. Structures were converged on r²SCAN+rVV10's own forces, to 0.03 eV/Å unless a doubt says otherwise, by our optimiser, in which a learned potential only chooses the next point. Each energy is then a single point with a search for lower electronic states, magnetic ones included. The values in HSE06-D3(BJ), rev-vdW-DF2 and RPBE are such single points on r²SCAN+rVV10's structures, and not those methods' own minima or saddles. RPBE has no dispersion term, so can put a state that dispersion binds, as it does a large adsorbed molecule, far too high.", "search": "Paths were searched with the potential PET-MAD (PET-MAD-S 1.6, learned from r²SCAN without spin), with D3(BJ) added. From 2 choices of reacting atoms it relaxed 205 poses with the bonds half made, tried to climb from 20 of them to saddles, and drove the bonds from 20 other starts, and found 14 paths, repeats included. Some of those tries were on this slab with its other bare atoms of group IV capped by H, since the potential can let them catch the fragments. A saddle from there was only a first guess on the bare slab. 3 of the lowest paths were then tried in DFT. The record gives one that runs downhill from the gas if there is one, and otherwise the lowest, preferring those without side reactions. Each saddle has a negative curvature in DFT, and was followed down on both sides. A lower path, or another reaction altogether, may exist. Any barrier between the gas and the path's start wasn't searched for in DFT.", "zero_point_terms": "They are harmonic, from the vibrations of 11 atoms at and around the reacting bonds, with all the others held. Each is for r²SCAN+rVV10's own states, and needn't suit a method whose value is between others.", "warnings": "The optimiser's points go through the program's interface for dynamics, which can warn of a trajectory's energy whenever the search jumps to an unrelated structure. A real change of electronic state at a given structure shows against its single point, and is then listed as a doubt."}, "known_errors": ["This sort of step missed our check against measurements. Against 3 measured activation energies of hydrides' and HCl's sticking on Si(001) and Ge(001), with zero-point terms added and the lowest of our mechanisms for each, r²SCAN+rVV10 was off by 0.33 eV on average (98% of their mean size), and too low in each. On the same structures the error was 0.26 eV (77%) in HSE06-D3(BJ), 0.21 eV (62%) in rev-vdW-DF2, 0.19 eV (57%) in RPBE. An apparent activation energy of sticking is only a rough measure of the saddle's energy from the gas.", "In 94 random steps of this kind, a second search with two to four times the tries found a path more than 0.1 eV lower, or one with no barrier, in 6, where barriers averaged 1.0 eV. Six slower ones hadn't ended, and neither search can find a mechanism that wasn't among its routes.", "On our structures, mostly of non-metals, VASP's single points repeated 133 of r²SCAN+rVV10's barriers to 0.008 eV on average (1% of their mean size), and 159 reaction energies to 0.012 eV (1%). A finer k-mesh moved such values by under 0.01 eV on average (under 1%), and by 0.17 eV at most.", "Energies are electronic ones, extrapolated to no smearing, with no zero-point, thermal or entropy terms and no spin–orbit coupling. They hold for this slab and coverage, and the slab's size wasn't varied for this case."], "reacting_bonds": {"site_and_mechanism": "SiH₃ goes to a surface Ge atom and H to the other", "bonds_to_form": ["Si145–Ge12", "H146–Ge11"], "bonds_to_break": ["Si145–H146"]}, "outcome": "One saddle was found on the path.", "values": [{"quantity": "barrier", "definition": "The energy of the saddle less that of the adsorbed complex. The path itself starts 0.04 eV above the latter, and no barrier between those two was calculated.", "eV": {"r²SCAN+rVV10": 0.57, "HSE06-D3(BJ)": 0.68, "rev-vdW-DF2": 0.68, "RPBE": 0.54}, "agreement": "The slab's 3 methods with dispersion span 0.11 eV, or 19% of r²SCAN+rVV10's value.", "zero_point_term_to_add_eV": {"r²SCAN+rVV10": -0.05}}, {"quantity": "saddle's energy from the gas", "definition": "The energy of the saddle less that of the reactants apart. It's negative where the saddle lies below the gas's level.", "eV": {"r²SCAN+rVV10": 0.2, "HSE06-D3(BJ)": 0.2, "rev-vdW-DF2": 0.4, "RPBE": 0.75}, "agreement": "The slab's 3 methods with dispersion agree on the sign, and span 0.20 eV, or 100% of r²SCAN+rVV10's value. RPBE, without dispersion, has the same sign as r²SCAN+rVV10.", "zero_point_term_to_add_eV": {"r²SCAN+rVV10": -0.02}}, {"quantity": "reverse barrier", "definition": "The energy of the saddle less that of the path's end.", "eV": {"r²SCAN+rVV10": 1.74, "HSE06-D3(BJ)": 1.8, "rev-vdW-DF2": 1.56, "RPBE": 1.59}, "agreement": "The slab's 3 methods with dispersion span 0.24 eV, or 14% of r²SCAN+rVV10's value.", "zero_point_term_to_add_eV": {"r²SCAN+rVV10": -0.06}}, {"quantity": "largest rise", "definition": "Each method's own largest rise from one state to a later one, between the reactants and the products, among the states that it calculated. In r²SCAN+rVV10 it's from the adsorbed complex to the saddle.", "eV": {"r²SCAN+rVV10": 0.57, "HSE06-D3(BJ)": 0.68, "rev-vdW-DF2": 0.68, "RPBE": 0.75}, "agreement": "The slab's 3 methods with dispersion span 0.11 eV, or 19% of r²SCAN+rVV10's value.", "zero_point_term_to_add_eV": {"r²SCAN+rVV10": -0.05}}, {"quantity": "adsorption energy", "definition": "The energy of the adsorbed complex less that of the reactants apart. It's negative where the gas binds, before it reacts. Only places near the reacting sites were searched.", "eV": {"r²SCAN+rVV10": -0.37, "HSE06-D3(BJ)": -0.48, "rev-vdW-DF2": -0.28, "RPBE": 0.21}, "agreement": "The slab's 3 methods with dispersion agree on the sign, and span 0.20 eV, or 54% of r²SCAN+rVV10's value. RPBE, without dispersion, has the opposite sign to r²SCAN+rVV10.", "zero_point_term_to_add_eV": {"r²SCAN+rVV10": 0.03}}, {"quantity": "reaction energy", "definition": "The energy of the path's end less that of the reactants apart. It's negative where the step releases energy. The product is the minimum in which this path ends, and may not be the lowest.", "eV": {"r²SCAN+rVV10": -1.54, "HSE06-D3(BJ)": -1.6, "rev-vdW-DF2": -1.16, "RPBE": -0.83}, "agreement": "The slab's 3 methods with dispersion agree on the sign, and span 0.44 eV, or 29% of r²SCAN+rVV10's value. RPBE, without dispersion, has the same sign as r²SCAN+rVV10.", "zero_point_term_to_add_eV": {"r²SCAN+rVV10": 0.04}}], "rate_constants": {"about": "log₁₀ of rates in s⁻¹ over one saddle at one site, by harmonic transition-state theory. Each takes its method's energies, and r²SCAN+rVV10's quantum vibrations of the atoms that the zero-point terms cover, with those under 50 cm⁻¹ raised to that. The spread is that of the methods with dispersion. It isn't the whole error, since tunnelling, other paths, anharmonic motion and the other atoms' entropy are left out. None is given where a barrier is too low for the theory, or from a molecule that the method binds by under 3kT. They haven't been checked against measurements, and aren't rates of growth or etching.", "tables": [{"of": "From the gas over the saddle. It's for a free site and an ideal gas at 1 Torr, and holds while adsorbed molecules mostly desorb again. None is given where they would mostly fill the site.", "rates": [{"celsius": 300, "log10_per_second": {"r²SCAN+rVV10": 1.2, "HSE06-D3(BJ)": 1.1, "rev-vdW-DF2": -0.6, "RPBE": -3.7}, "spread_in_decades": 1.8}, {"celsius": 400, "log10_per_second": {"r²SCAN+rVV10": 1.5, "HSE06-D3(BJ)": 1.4, "rev-vdW-DF2": 0.0, "RPBE": -2.7}, "spread_in_decades": 1.5}, {"celsius": 500, "log10_per_second": {"r²SCAN+rVV10": 1.7, "HSE06-D3(BJ)": 1.7, "rev-vdW-DF2": 0.4, "RPBE": -1.9}, "spread_in_decades": 1.3}]}, {"of": "From the adsorbed complex over the saddle. The molecule can desorb instead, so this doesn't rank gases by how readily they react.", "rates": [{"celsius": 300, "log10_per_second": {"r²SCAN+rVV10": 7.6, "HSE06-D3(BJ)": 6.6, "rev-vdW-DF2": 6.6, "RPBE": null}, "spread_in_decades": 1.0}, {"celsius": 400, "log10_per_second": {"r²SCAN+rVV10": 8.2, "HSE06-D3(BJ)": 7.4, "rev-vdW-DF2": 7.4, "RPBE": null}, "spread_in_decades": 0.8}, {"celsius": 500, "log10_per_second": {"r²SCAN+rVV10": 8.8, "HSE06-D3(BJ)": 8.0, "rev-vdW-DF2": 8.0, "RPBE": null}, "spread_in_decades": 0.8}]}, {"of": "Backwards from the path's end over the saddle.", "rates": [{"celsius": 300, "log10_per_second": {"r²SCAN+rVV10": -2.0, "HSE06-D3(BJ)": -2.5, "rev-vdW-DF2": -0.4, "RPBE": -0.7}, "spread_in_decades": 2.1}, {"celsius": 400, "log10_per_second": {"r²SCAN+rVV10": 0.3, "HSE06-D3(BJ)": -0.2, "rev-vdW-DF2": 1.6, "RPBE": 1.4}, "spread_in_decades": 1.8}, {"celsius": 500, "log10_per_second": {"r²SCAN+rVV10": 1.9, "HSE06-D3(BJ)": 1.5, "rev-vdW-DF2": 3.1, "RPBE": 2.9}, "spread_in_decades": 1.6}]}]}, "notes": ["HSE06-D3(BJ)'s values are less sure, since the program warned of the adsorbed complex (dispersion reference change)."], "states": {"about": "All of these are r²SCAN+rVV10's, unless a key names another method. An atom's number is its place in the cell, and a bonded neighbour is any atom within about 1.3 times the sum of the covalent radii, which at a saddle can be a mere contact. Energies count from the surface before the step, with any arriving gas far away. An imaginary wavenumber is from DFT's curvature along a direction that the optimiser's model gave, so its size is a lower limit. Stiff vibrations are the harmonic ones above 1300 cm⁻¹, of the atoms around the reacting bonds alone. Bader's charges are left out where their basins were doubtful, and on a slab with covalent bonds between like atoms, where their signs can mislead. Löwdin's are on another scale, and are too positive by the electrons that their orbitals miss, as their mean shows. A slab's gap and edges are those of the whole thin slab at its k-points, surface states and underside included, so they aren't the material's own. Those points omit Γ, so they can overstate even the slab's gap, and serve only to compare states. Where a molecule has no bound empty level, its LUMO is a state of its box. The dipole is the whole cell's, and is positive where its positive end is on top.", "in_order": [{"state": "the surface before the step", "is": "a minimum", "bonded_neighbours_Å": {"Ge11": "Ge27 2.44, Ge23 2.44, Ge12 2.53", "Ge12": "Ge24 2.53, Ge28 2.53, Ge11 2.53"}, "loewdin_charges_e": {"Ge11": 0.2, "Ge12": -0.09, "mean of all atoms": 0.03}, "gap_eV": {"r²SCAN+rVV10": 0.72, "HSE06-D3(BJ)": 1.07}, "band_edges_from_the_vacuum_eV": {"r²SCAN+rVV10": {"highest_filled": -5.14, "lowest_empty": -4.41}, "HSE06-D3(BJ)": {"highest_filled": -5.23, "lowest_empty": -4.15}}, "dipole_e_Å": -0.1}, {"state": "the arriving gas", "is": "a molecule of SiH₄", "lengths_Å": {"Si145–H146": 1.48}, "stiff_vibrations_per_cm": [2237, 2242, 2243, 2244], "bonded_neighbours_Å": {"Si145": "H148 1.48, H147 1.48, H146 1.48, H149 1.48", "H146": "Si145 1.48"}, "loewdin_charges_e": {"Si145": 0.56, "H146": -0.08, "mean of all atoms": 0.05}, "homo_lumo_gap_eV": {"r²SCAN+rVV10": 8.81, "HSE06-D3(BJ)": 9.0}}, {"state": "the adsorbed complex", "is": "a minimum off the path, the lowest that was found with the gas whole, which may lie at another site", "energy_eV": -0.37, "lengths_Å": {"Si145–H146": 1.48, "H149–Ge16": 2.03, "Si145–Ge16": 3.16}, "stiff_vibrations_per_cm": [1895, 2235, 2259, 2268], "bonded_neighbours_Å": {"Ge16": "Ge32 2.46, Ge28 2.46, Ge15 2.56", "Si145": "H148 1.48, H146 1.48, H147 1.48, H149 1.53", "H146": "Si145 1.48", "H149": "Si145 1.53"}, "loewdin_charges_e": {"Ge16": 0.18, "Si145": 0.62, "H146": -0.07, "H149": -0.08, "mean of all atoms": 0.03}, "gap_eV": {"r²SCAN+rVV10": 0.74, "HSE06-D3(BJ)": 1.09}, "dipole_e_Å": 0.09}, {"state": "the path's start", "is": "a minimum", "energy_eV": -0.32, "lengths_Å": {"Si145–Ge12": 3.82, "H146–Ge11": 2.02, "Si145–H146": 1.53}}, {"state": "the saddle", "is": "a saddle", "energy_eV": 0.2, "lengths_Å": {"Si145–Ge12": 2.72, "H146–Ge11": 1.69, "Si145–H146": 1.76}, "angles_deg": {"H146–Si145–Ge12": 77, "Si145–H146–Ge11": 126}, "imaginary_wavenumber_per_cm": 267, "stiff_vibrations_per_cm": [1525, 2130, 2178, 2221], "bonded_neighbours_Å": {"Ge11": "H146 1.69, Ge23 2.46, Ge27 2.46, Ge12 2.52", "Ge12": "Ge24 2.48, Ge28 2.49, Ge11 2.52, Si145 2.72", "Si145": "H148 1.48, H147 1.49, H149 1.50, H146 1.76, Ge12 2.72", "H146": "Ge11 1.69, Si145 1.76"}, "loewdin_charges_e": {"Ge11": 0.13, "Ge12": -0.12, "Si145": 0.58, "H146": -0.06, "mean of all atoms": 0.03}, "gap_eV": {"r²SCAN+rVV10": 0.78, "HSE06-D3(BJ)": 1.13}, "dipole_e_Å": -0.04}, {"state": "the path's end", "is": "a minimum", "energy_eV": -1.54, "lengths_Å": {"Si145–Ge12": 2.37, "H146–Ge11": 1.54, "Si145–H146": 4.08}, "stiff_vibrations_per_cm": [2038, 2197, 2208, 2218], "bonded_neighbours_Å": {"Ge11": "H146 1.54, Ge23 2.46, Ge27 2.46, Ge12 2.50", "Ge12": "Si145 2.37, Ge28 2.46, Ge24 2.46, Ge11 2.50", "Si145": "H149 1.48, H148 1.49, H147 1.49, Ge12 2.37", "H146": "Ge11 1.54"}, "loewdin_charges_e": {"Ge11": 0.09, "Ge12": -0.01, "Si145": 0.45, "H146": -0.02, "mean of all atoms": 0.03}, "gap_eV": {"r²SCAN+rVV10": 0.75, "HSE06-D3(BJ)": 1.1}, "dipole_e_Å": -0.05}]}, "structures": {"about": "Positions in Å of the reacting groups and the atoms that hold them, with the vacuum along +z. The slab is periodic in its plane, so two bonded atoms may be printed a cell apart. The minima and saddles are r²SCAN+rVV10's.", "the path's start": "Ge11 8.94 8.00 14.99; Ge12 11.38 8.00 15.76; Ge23 8.10 5.86 14.10; Ge24 11.90 6.14 14.12; Ge27 8.09 10.14 14.11; Ge28 11.90 9.87 14.13; Si145 8.45 8.02 18.20; H146 7.96 7.98 16.76; H147 9.23 6.79 18.45; H148 9.26 9.24 18.37; H149 7.22 8.06 19.03", "the saddle": "Ge11 8.81 8.00 15.04; Ge12 11.28 8.00 15.52; Ge23 8.09 5.85 14.10; Ge24 11.91 6.08 14.09; Ge27 8.09 10.16 14.10; Ge28 11.91 9.94 14.10; Si145 9.96 7.74 17.88; H146 8.65 7.98 16.72; H147 10.68 6.45 18.03; H148 10.62 8.95 18.42; H149 8.74 7.56 18.74", "the path's end": "Ge11 8.68 8.00 15.29; Ge12 11.18 8.00 15.35; Ge23 8.12 5.91 14.12; Ge24 11.90 6.03 14.05; Ge27 8.12 10.09 14.13; Ge28 11.90 9.97 14.05; Si145 12.23 8.01 17.48; H146 8.22 8.00 16.76; H147 13.70 8.07 17.28; H148 11.80 9.20 18.26; H149 11.89 6.77 18.22"}, "run_times": ["relaxations with the learned potential PET-MAD and D3(BJ) (144 atoms): 27 s on 8 vCPUs (AMD EPYC).", "r²SCAN+rVV10 relaxation in our DFT code, with the learned potential PET-MAD choosing the steps, 5 runs (144 to 149 atoms): 69 to 351 s each on 16 vCPUs (AMD EPYC).", "r²SCAN+rVV10 single point in our DFT code, with a search for lower electronic states, 8 runs (144 to 149 atoms): 153 to 383 s each on 16 vCPUs (AMD EPYC).", "search for the step's paths with the learned potential PET-MAD and D3(BJ), 2 runs (149 to 163 atoms): 1,140 to 1,711 s each on 16 vCPUs (AMD EPYC, Intel Xeon).", "r²SCAN+rVV10 relaxation of a molecule in our DFT code, with the learned potential PET-MAD choosing the steps (5 atoms): 19 s on 8 vCPUs (AMD EPYC).", "r²SCAN+rVV10 single point of a molecule in our DFT code, with a search for lower electronic states (5 atoms): 20 s on 8 vCPUs (AMD EPYC).", "r²SCAN+rVV10 search for saddles and their ends in our DFT code, with the learned potential PET-MAD choosing the steps (149 atoms): 2,505 s on 16 vCPUs (AMD EPYC).", "rev-vdW-DF2 single point of a molecule in our DFT code, with a search for lower electronic states (5 atoms): 10 s on 8 vCPUs (AMD EPYC).", "RPBE single point of a molecule in our DFT code, with a search for lower electronic states (5 atoms): 6 s on 8 vCPUs (AMD EPYC).", "HSE06-D3(BJ) single point of a molecule in our DFT code, with a search for lower electronic states (5 atoms): 15 s on 8 vCPUs (AMD EPYC).", "rev-vdW-DF2 single point in our DFT code, with a search for lower electronic states (144 atoms): 121 s on 16 vCPUs (AMD EPYC).", "RPBE single point in our DFT code, with a search for lower electronic states (144 atoms): 123 s on 16 vCPUs (AMD EPYC).", "HSE06-D3(BJ) single point in our DFT code, with a search for lower electronic states (144 atoms): 33 s on one H200.", "rev-vdW-DF2 single points on 3 structures in our DFT code, with a search for lower electronic states (149 atoms): 684 s on 16 vCPUs (AMD EPYC).", "RPBE single points on 3 structures in our DFT code, with a search for lower electronic states (149 atoms): 564 s on 16 vCPUs (AMD EPYC).", "HSE06-D3(BJ) single points on 3 structures in our DFT code, with a search for lower electronic states (149 atoms): 101 s on one H200.", "r²SCAN+rVV10 force constants by finite differences in our DFT code, 4 runs (144 to 149 atoms): 751 to 1,985 s each on 16 vCPUs (AMD EPYC).", "r²SCAN+rVV10 force constants by finite differences in our DFT code (5 atoms): 48 s on 8 vCPUs (AMD EPYC)."]}